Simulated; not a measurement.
{"formula": "CaAgSi", "space_group": "P-6m2", "property": "relaxed structure and formation energy", "method": {"name": "r²SCAN", "program": "dft", "known_error": "On alloys and other crystals with few anions or none in our tests, it missed measured formation enthalpies by 0.05 eV per atom and volumes by 1.5% on average. Its competing phases and elements may have used any of our builds. Put on one zero, their energies agreed within 0.13 meV per atom in nine of ten, but about one magnetic run in fifty ended in another state."}, "notes": ["A learned potential took the relaxation's first steps, and DFT finished it. No distortion of lower symmetry was looked for, except any that an order of spins or orbitals brings, so the crystal may be unstable against one.", "The hull is built from a list of measured and predicted phases of these elements, in the same method. Most of those were relaxed by a learned potential and then loosely by DFT, which in a few left the potential's cell as it was.", "In our tests the cohesive energies of 22 transition metals missed by 0.4 eV per atom on average, and a compound carries its elements' errors in proportion.", "The states at the Fermi level are averaged over about 0.1 eV.", "A label such as Ca1 counts that element's sites, in the structure's order.", "The formation energy is relative to fcc Ca, fcc Ag and diamond Si."], "structure": {"cell": {"a": 4.495, "c": 10.826}, "sites": [["Ca", "1a", 0, 0, 0], ["Ca", "2g", 0, 0, 0.327], ["Ag", "1d", "1/3", "2/3", 0.5], ["Ag", "2i", "2/3", "1/3", 0.1632], ["Si", "1f", "2/3", "1/3", 0.5], ["Si", "2h", "1/3", "2/3", 0.1248]], "relaxed_in": "r²SCAN", "before_relaxation": {"source": "a guess, made by putting other elements into another crystal's structure, and relaxing or resizing it with learned potentials", "space_group": "P-6m2", "cell": {"a": 4.517, "c": 10.741}, "sites": [["Ca", "1a", 0, 0, 0], ["Ca", "2g", 0, 0, 0.3281], ["Ag", "1d", "1/3", "2/3", 0.5], ["Ag", "2i", "2/3", "1/3", 0.1638], ["Si", "1f", "2/3", "1/3", 0.5], ["Si", "2h", "1/3", "2/3", 0.1236]]}}, "values": {"formation_energy_eV_per_atom": -0.418, "energy_above_hull_meV_per_atom": 22, "cohesive_energy_eV_per_atom": 3.63, "band_gap_eV": 0.0, "states_at_fermi_level_per_eV_per_atom": 0.15, "unenhanced_sommerfeld_coefficient_mJ_per_K2_per_mol_of_atoms": 0.35, "density_g_per_cm3": 4.63, "volume_Å3_per_atom": 21.05, "magnetic_order": "none", "dimensions_of_bonding": 3, "is_polar": false, "nearest_neighbours_Å": {"Ag–Si": 2.6, "Ca–Si": 2.93, "Ca–Ag": 3.14}, "neighbours": {"Ca1": "6 Si at 2.93 Å, 6 Ag at 3.14 Å and 2 Ca at 3.54 Å", "Ca2": "6 Ag (3 at 3.14 and 3 at 3.20 Å), 6 Si (3 at 3.20 and 3 at 3.40 Å) and 1 Ca at 3.54 Å", "Ag1": "3 Si at 2.60 Å and 6 Ca at 3.20 Å", "Ag2": "3 Si at 2.63 Å and 6 Ca at 3.14 Å", "Si1": "3 Ag at 2.60 Å and 6 Ca at 3.20 Å", "Si2": "3 Ag at 2.63 Å, 1 Si at 2.70 Å and 6 Ca (3 at 2.93 and 3 at 3.40 Å)"}, "shortest_distances_of_other_pairs_Å": {"Ag–Ag": 3.53}, "lowest_mixture_of_other_formulas": [{"formula": "Ca2AgSi3", "space_group": "Fmmm", "share_of_atoms": 0.381, "formation_energy_eV_per_atom": -0.516, "structure_is_from": "the Materials Project"}, {"formula": "Ca3AgSi3", "space_group": "C2/m", "share_of_atoms": 0.333, "formation_energy_eV_per_atom": -0.544, "structure_is_by_analogy": true}, {"formula": "Ca2Ag7", "space_group": "Cmcm", "share_of_atoms": 0.286, "formation_energy_eV_per_atom": -0.218, "structure_is_from": "the Materials Project"}], "energy_above_that_mixture_meV_per_atom": 22}, "notes_on_the_results": {"notes": ["Another structure of this formula, one from OQMD in space group Imm2, lies 21 meV per atom below the crystal. That structure has a formation energy of −0.440 eV per atom and 20.6 Å³ per atom, and is listed with 6 atoms in its primitive cell. On its own mesh of k-points, that structure's gap is zero in r²SCAN.", "The relaxed crystal is itself among the listed phases, one built by analogy with a form of CaAgPb.", "No lower state came from starting with parallel spins."]}, "run_times": {"relaxation_and_ground_state": ["The learned potential PET-MAD, first guess at the structure, which DFT may not use (9 atoms): 11 s on 4 vCPUs (AMD EPYC).", "r²SCAN single point, 5 runs (9 atoms): from 11 s (256 k-points, light settings) to 38 s (605 k-points) on 4 vCPUs (Intel Xeon), summing to 2.1 min.", "r²SCAN relaxation (9 atoms, 256 k-points, 4 steps): 37 s on 4 vCPUs (Intel Xeon).", "r²SCAN relaxation (9 atoms, 605 k-points, 5 steps): 12 s on 16 vCPUs (AMD EPYC).", "r²SCAN single point with band energies (9 atoms, 324 k-points, bands at 120 k-points): 7 s on 16 vCPUs (AMD EPYC).", "Together these used 17 vCPU-minutes."]}}